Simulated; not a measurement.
{"formula": "MgCrSnCl6", "space_group": "Cc", "property": "Mössbauer parameters", "of": {"nucleus": "119Sn"}, "method": {"name": "r²SCAN+rVV10", "program": "dft", "known_error": "In our tests its isomer shifts missed 27 measured ones by 0.12 mm/s on average, and its splittings were typically a quarter off, and too large for tin(II)."}, "notes": ["The parameters are for atoms at rest. Velocities are for the γ ray of 23.87 keV. They are calculated without the U, on the structure and in the magnetic order that r²SCAN+U+rVV10 gave. The splitting has the sign of eQVzz, for the excited level's tabulated quadrupole moment Q of −132 mb (Stone, IAEA, INDC(NDS)-0833, 2021).", "The hyperfine field rests on the calculated magnetic order, leaves out its orbital and dipolar parts, and isn't given as a value. At Sb in Pd₂MnSb it was 15% too large (Phys. Rev. C 13, OSTI 7362589).", "The isomer shift is against CaSnO₃ or SnO₂, from the density at the nucleus by a straight line that is fitted to the measured shifts of 27 sites. How well it ranks similar crystals hasn't been tested.", "Spin–orbit coupling is left out, which can move the gradients at and beside Sn. In our tests it moved some heavy elements' by next to nothing, and Bi's in Bi₂Se₃ by over half.", "The gradients are those of the magnetic state, whose order, uneven filling of the orbitals or slight distortion can give a site a gradient or an asymmetry that the structure's symmetry forbids.", "The remaining notes are on the crystal's structure and ground state.", "In our tests on five chlorides and bromides, the gap in r²SCAN with a U was up to 1.5 eV too narrow.", "r²SCAN+U+rVV10 can choose the wrong magnetic order, or give one to a crystal that really has none.", "With a U, an order of the d orbitals can distort a crystal far more than it really does."], "caution": "The crystal's structure or ground state is in some doubt; see the notes after the results.", "structure": {"cell": {"a": 6.333, "b": 11.384, "c": 12.266, "beta": 91.75}, "sites": [["Mg", "4a", 0, 0.1646, 0], ["Cr", "4a", 0.0001, 0.1646, 0.5], ["Sn", "4a", 0.4828, 0.0028, 0.7512], ["Cl", "4a", 0.1371, 0.0121, 0.8711], ["Cl", "4a", 0.1691, 0.3081, 0.3891], ["Cl", "4a", 0.1763, 0.3191, 0.8913], ["Cl", "4a", 0.31, 0.1707, 0.1268], ["Cl", "4a", 0.3135, 0.1823, 0.6177], ["Cl", "4a", 0.3593, 0.4953, 0.1024]], "relaxed_in": "r²SCAN+U+rVV10 (U = 1 eV on Cr)", "starting_structure": "a calculated one from the Alexandria database"}, "values": {"sites": {"Sn": {"isomer_shift_mm_per_s": 4.28, "quadrupole_splitting_mm_per_s": -0.39, "Vzz_1e21_V_per_m2": 4.48, "asymmetry": 0.58, "Vzz_axis": "towards a neighbouring Cl", "contact_hyperfine_field_T": null}}}, "ground_state": {"method": "r²SCAN+U+rVV10", "program": "dft", "energy_above_hull_meV_per_atom": 34, "magnetic_order": "ferromagnetic", "kind_of_order_is_decided_in_this_method": false}, "notes_on_the_results": {"notes": ["At Sn the calculation gives a contact hyperfine field of −3.6 T, counted as positive along the crystal's net spin moment.", "By Löwdin's projections, Sn's valence shell holds 1.95 s and 1.27 p electrons, of which the p orbital along the axis of Vzz holds 0.41 electrons, and the two across it 0.43 each on average. These counts move charge from anions to cations, so they compare only between sites with like neighbours, and to about 0.03 electron. In our tests an imbalance of under 0.2 electron followed the gradient poorly. In a few test crystals an s electron was worth about +3.6 mm/s of shift, and a p electron −0.4.", "The remaining notes are on the crystal's structure and ground state.", "The crystal's relaxation began in space group P-31c with 18 atoms in the primitive cell, and didn't keep that symmetry.", "The magnetic order is undecided, since the lowest states are too close to rank with confidence.", "The gap depends on the order: in r²SCAN+U+rVV10 and on the same k-points, another state, with opposed spins and no net moment, has a gap that is 0.09 eV wider.", "The electrons with a U may settle in several states, and this is the lowest that a search found in this cell."]}, "run_times": {"this_property": ["r²SCAN+rVV10 single point, 3 runs (18 atoms, spin-polarised): from 37 s (24 k-points) to 89 s (108 k-points) on 16 vCPUs (Intel Xeon), summing to 3.4 min.", "r²SCAN+rVV10 single point with electric field gradients (18 atoms, 108 k-points, spin-polarised): 96 s on 16 vCPUs (Intel Xeon).", "Together these used 80 vCPU-minutes."]}}